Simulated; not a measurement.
{"formula": "K2ZrGe2O7", "space_group": "C2/c", "property": "point defect", "of": {"defect": "interstitial H"}, "method": {"name": "r²SCAN supercell at one k-point, searched from several starting structures in PBEsol, corrected for its size, and set against HSE06's band edges", "program": "VASP 6.6.1, with our DFT code for the band edges and the permittivity, and pydefect 0.10.1 for the correction", "known_error": "Hydrogen's levels were 0.07 eV from measured ones on average in eight semiconductors, though in wide gaps it came out deep where a shallow state is also seen; formation energies were 0.5 eV off for Schottky and Frenkel pairs, nearly all in halides, and a like calculation of neutral oxygen vacancies was 0.8 eV off."}, "notes": ["Charges from +1 to −1 were calculated, in a supercell of 72 atoms whose images lie 9.7 Å apart. There, at one mean-value k-point, away from Γ, VASP relaxed eleven defect structures with PBEsol, and then, with r²SCAN, the best at each charge that the defect held. A relaxation stops, often at its first step in the second functional, once it is predicted to gain under 4 meV more in the first or 8 meV in the second, and that gain is counted. One that runs out of steps may have up to 50 meV left. The size correction (after Kumagai and Oba) uses a static permittivity of 10.4 to 13.9 by axis.", "Only its likeliest places were calculated, so a lower one may have been missed. Only the nearest neighbours are listed, so longer bonds may be left out. HSE06 often makes so wide a gap too narrow, by a few tenths of an eV or, in the widest, by over 2 eV, so levels may lie further from one edge or both than is given, and one just inside the true gap may be missed. The edges' error also passes into the formation energies of charged states, and of those with a shallow or localised carrier.", "The remaining notes are on the crystal's structure and ground state.", "The gap in r²SCAN is typically 20 to 30% too narrow, by our tests."], "structure": {"cell": {"a": 9.992, "b": 5.56, "c": 12.964, "beta": 105.21}, "sites": [["K", "8f", 0.1502, 0.2088, 0.6795], ["Zr", "4c", 0.25, 0.25, 0], ["Ge", "8f", 0.0363, 0.2811, 0.3781], ["O", "4e", 0, 0.1391, 0.25], ["O", "8f", 0.1221, 0.4488, 0.8716], ["O", "8f", 0.1268, 0.3404, 0.1022], ["O", "8f", 0.1319, 0.0599, 0.4587]], "relaxed_in": "r²SCAN", "starting_structure": "a measured one from the Crystallography Open Database"}, "values": {"host_band_gap_eV": 5.94, "stable_charges": [1, -1], "transition_levels": [{"charges": "+1/-1", "above_valence_band_eV": 4.31, "below_conduction_band_eV": 1.63}], "formation_energy_with_fermi_level_at_valence_band_top_eV": {"+1": -2.67, "0": 2.34, "-1": 5.94}, "formation_energy_with_fermi_level_in_mid_gap_eV": 0.3, "growth_for_these_energies": {"favours_the_defect": "most", "chemical_potentials_from_elements_at_0_K_eV": {"H": -0.71}, "in_equilibrium_with": ["H₂ gas at 1000 K and 1 bar"]}}, "ground_state": {"method": "r²SCAN", "program": "our DFT code", "energy_above_hull_meV_per_atom": 0, "magnetic_order": "none"}, "notes_on_the_results": {"notes": ["Aligned by the mean electrostatic potential, HSE06's valence-band top lies 0.79 eV below r²SCAN's, and its conduction-band bottom 0.32 eV above r²SCAN's, whose gap is 4.83 eV with the supercell's settings. Unless it is said below, a deep level stays put while those edges move, so its depth changes by that edge's shift.", "The level (+1/−1) takes more than one electron at once (negative U), and there the charge 0 lies 0.70 eV higher.", "At a charge of +1, it has 1 O at 1.09 Å. At a charge of −1, it has 1 Ge at 1.54 Å and 1 K at 2.38 Å.", "H₂ is taken as no richer than at 1000 K and 1 bar, and all else is at 0 K. Steam and hydrogen's other gaseous compounds are counted only as solids at 0 K, so in a crystal that hydrogen reduces easily the true formation energy is higher. With the Fermi level less than 2.67 eV above the valence-band top its energy is below zero, so it would form until it had pushed the Fermi level back."]}, "run_times": {"this_property": ["Our DFT code, r²SCAN single point (24 atoms, 32 k-points): 12 s on 4 vCPUs (AMD EPYC).", "Our DFT code, HSE06 single point with band energies (24 atoms, 15 k-points, bands at 2 k-points): 73 s on 16 vCPUs (Intel Xeon).", "Our DFT code, r²SCAN single point with band energies (24 atoms, 54 k-points, bands at 4 k-points): 30 s on 4 vCPUs (Intel Xeon).", "Our DFT code, r²SCAN DFPT Γ-point phonons, permittivity and Born charges with their ground state (24 atoms, 32 k-points, further k-points of its own for the field's response): 41 s on 16 vCPUs (AMD EPYC).", "pydefect, finite-size charge corrections, 11 runs: 2 to 4 s each on 4 vCPUs, summing to 27 s.", "Its runs, timed or not, include those on the perfect crystal, and any on an element, but not those behind its hull of competing phases."]}}